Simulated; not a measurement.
{"formula": "CsKH4", "space_group": "P1", "property": "relaxed structure and formation energy", "method": {"name": "r²SCAN", "program": "dft", "known_error": "On compounds other than oxides and halides in our tests, it missed measured formation enthalpies by 0.06 eV per atom and volumes by 1.6% on average. Its competing phases and elements may have used any of our builds. Put on one zero, their energies agreed within 0.13 meV per atom in nine of ten, but about one magnetic run in fifty ended in another state."}, "notes": ["The hull is built from a list of measured and predicted phases of these elements, in the same method. Most of those were relaxed by a learned potential and then loosely by DFT, which in a few left the potential's cell as it was.", "The formation energy leaves out zero-point energy, which matters with so much hydrogen.", "A label such as Cs1 counts that element's sites, in the structure's order.", "The formation energy is relative to bcc Cs, bcc K and H₂ molecules.", "Our list of phases has no other structure of this formula, so none was compared.", "The gap in r²SCAN is typically 20 to 30% too narrow, by our tests."], "values": {"formation_energy_eV_per_atom": -0.137, "energy_above_hull_meV_per_atom": 47, "cohesive_energy_eV_per_atom": 1.95, "band_gap_eV": 3.15, "gap_is_direct": true, "least_direct_gap_eV": 3.15, "density_g_per_cm3": 2.22, "volume_Å3_per_atom": 21.93, "magnetic_order": "none", "dimensions_of_bonding": 3, "is_polar": true, "nearest_neighbours_Å": {"H–H": 0.76, "K–H": 2.6, "Cs–H": 2.98}, "neighbours": {"Cs1": "9 H at 2.98 to 3.49 Å", "Cs2": "12 H at 3.10 to 3.48 Å", "K1": "8 H at 2.60 to 2.89 Å", "K2": "5 H at 2.62 to 2.89 Å", "H1": "3 K (2 at 2.62 and 1 at 2.63 Å) and 2 Cs at 3.16 and 3.47 Å", "H2": "1 H at 0.76 Å, 1 K at 2.60 Å and 2 Cs at 2.98 and 3.21 Å", "H3 and H7": "1 H at 0.76 Å, 2 K at 2.87 to 2.89 Å and 2 Cs at 3.13 to 3.31 Å", "H4": "2 K at 2.68 and 2.85 Å (96° apart) and 3 Cs (1 at 3.16 and 2 at 3.20 Å)", "H5": "1 H at 2.31 Å, 1 K at 2.78 Å and 4 Cs at 3.10 to 3.30 Å", "H6": "1 H at 0.76 Å and 2 Cs at 3.12 and 3.14 Å", "H8": "1 H at 2.00 Å, 2 K at 2.76 and 2.89 Å and 3 Cs (1 at 3.15, 1 at 3.21 and 1 at 3.49 Å)"}, "shortest_distances_of_other_pairs_Å": {"Cs–K": 3.65}, "lowest_mixture_of_other_formulas": [{"formula": "CsH", "space_group": "Fm-3m", "share_of_atoms": 0.333, "formation_energy_eV_per_atom": -0.26, "structure_is_from": "the Materials Project"}, {"formula": "KH", "space_group": "Fm-3m", "share_of_atoms": 0.333, "formation_energy_eV_per_atom": -0.292, "structure_is_from": "the Materials Project"}, {"formula": "H2", "share_of_atoms": 0.333}], "energy_above_that_mixture_meV_per_atom": 47}, "structure": {"cell": {"a": 4.534, "b": 7.635, "c": 8.193, "alpha": 103.53, "beta": 106.74, "gamma": 90.54}, "sites": [["Cs", "1a", 0, 0, 0], ["Cs", "1a", 0.2652, 0.8386, 0.4951], ["K", "1a", 0.3377, 0.3968, 0.5949], ["K", "1a", 0.5739, 0.4747, 0.1307], ["H", "1a", 0.1408, 0.39, 0.2594], ["H", "1a", 0.2621, 0.6794, 0.8238], ["H", "1a", 0.4249, 0.7044, 0.8878], ["H", "1a", 0.4165, 0.1862, 0.8211], ["H", "1a", 0.6288, 0.8505, 0.2255], ["H", "1a", 0.7515, 0.1079, 0.4545], ["H", "1a", 0.8088, 0.1578, 0.5506], ["H", "1a", 0.8485, 0.6243, 0.6427]], "relaxed_in": "r²SCAN", "before_relaxation": {"source": "a calculated one from the Alexandria database", "space_group": "P1", "cell": {"a": 4.627, "b": 7.779, "c": 8.12, "alpha": 103.91, "beta": 105.08, "gamma": 92.2}, "sites": [["Cs", "1a", 0, 0, 0], ["Cs", "1a", 0.2864, 0.8345, 0.4955], ["K", "1a", 0.3566, 0.3978, 0.6166], ["K", "1a", 0.6236, 0.4575, 0.1657], ["H", "1a", 0.1701, 0.37, 0.2751], ["H", "1a", 0.2591, 0.6627, 0.8669], ["H", "1a", 0.3951, 0.6936, 0.9492], ["H", "1a", 0.449, 0.1785, 0.8325], ["H", "1a", 0.6687, 0.8288, 0.2278], ["H", "1a", 0.7597, 0.0751, 0.4218], ["H", "1a", 0.799, 0.1482, 0.5092], ["H", "1a", 0.8501, 0.6233, 0.6352]]}}, "notes_on_the_results": {"notes": ["DFT reaches this structure both by itself and after a learned potential has taken the relaxation's first steps. No distortion of lower symmetry was looked for, except any that an order of spins or orbitals brings, so the crystal may be unstable against one.", "No moments survive from a start with parallel spins.", "The band gap is direct, at the zone-boundary point k = (0, 0, 0.5). Here k is in the reciprocal axes of the conventional cell."]}, "run_times": {"relaxation_and_ground_state": ["The learned potential PET-MAD, first guess at the structure, which DFT may not use (12 atoms): 11 s on 4 vCPUs (AMD EPYC).", "r²SCAN single point, 2 runs (12 atoms, 45 k-points, spin-polarised): 23 to 26 s each on 4 vCPUs (Intel Xeon).", "r²SCAN single point (12 atoms, 168 k-points): 16 s on 16 vCPUs (Intel Xeon).", "r²SCAN relaxation, 2 runs (12 atoms): 11 s (30 k-points, 7 steps) and 21 s (45 k-points, 15 steps) on 16 vCPUs (Intel Xeon).", "r²SCAN single point with band energies (12 atoms, 45 k-points, bands at 169 k-points): 9 s on 16 vCPUs (Intel Xeon).", "r²SCAN single point with band energies (12 atoms, 45 k-points, bands at 38 k-points): 20 s on 4 vCPUs (Intel Xeon).", "Together these used 21 vCPU-minutes."]}}